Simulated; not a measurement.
{"formula": "Y8RhAu2", "space_group": "C2/m", "property": "plasma frequency and Fermi velocity", "method": {"name": "r²SCAN", "program": "The DFT code and BoltzTraP2 26.3.1", "known_error": "In our tests on 28 metals, its plasma frequencies missed the measured ones by 13% in the median and were mostly too high, most of all in the magnets Fe and FeSn, at 1.7 and 2.6 times the measured."}, "notes": ["BoltzTraP2 interpolated the bands from 1504 irreducible k-points. The sums over the Fermi surface are at 300 K, without spin–orbit coupling. The plasma frequency is Drude's, unscreened. All electrons are taken to have one mean free path λ, which isn't calculated. Correlations that make electrons heavier are left out.", "These are the figures of the magnetic order that is given, and can change much with that order."], "caution": "The crystal's structure or ground state is in some doubt; see the notes after the results.", "values": {"plasma_frequency_eV": 1.87, "rms_fermi_velocity_1e5_m_per_s": 2.42, "resistivity_times_mean_free_path_1e-16_ohm_m2": 35.9, "lowest_plasma_frequency_eV": 1.72, "highest_plasma_frequency_eV": 2.04, "resistivity_times_mean_free_path_along_best_axis_1e-16_ohm_m2": 32.0, "resistivity_times_mean_free_path_along_worst_axis_1e-16_ohm_m2": 42.2, "spin_polarisation_of_current_percent": 23}, "structure": {"cell": {"a": 17.551, "b": 5.142, "c": 6.808, "beta": 106.41}, "sites": [["Y", "4i", 0.0894, 0, 0.435], ["Y", "4i", 0.1621, 0, 0.9672], ["Y", "4i", 0.2984, 0, 0.6841], ["Y", "4i", 0.469, 0, 0.2091], ["Rh", "2a", 0, 0, 0], ["Au", "4i", 0.3131, 0, 0.2772]], "relaxed_in": "r²SCAN", "starting_structure": "a calculated one from the Alexandria database"}, "ground_state": {"method": "r²SCAN", "program": "dft", "energy_above_hull_meV_per_atom": 55, "magnetic_order": "ferromagnetic", "kind_of_order_is_decided_in_this_method": false}, "notes_on_the_results": {"notes": ["The plasma frequency is 2.04 eV at 6° from a, 1.83 along b and 1.72 at 6° from the normal to the ab plane, with a root mean square of 1.87.", "The resistivity times λ is 32.0 × 10⁻¹⁶ Ω m² along a, 34.9 along b and 42.2 normal to the ab plane, with a harmonic mean of 35.9.", "The mean plasma frequency is 1.47 eV for the majority spin and 1.16 eV for the minority spin, which add in squares. In these sums the two spins have 0.36 and 0.26 states per eV and atom, with root-mean-square velocities of 2.49 and 2.31 × 10⁵ m/s. With one relaxation time, the current's spin polarisation is 23%, in favour of the majority spin.", "The remaining notes are on the crystal's structure and ground state.", "The magnetic order is undecided, since the lowest states are too close to rank with confidence. DFT often gives a metal weak moments that the real one lacks, so this one's may not be real."]}, "run_times": {"this_property": ["r²SCAN single point with band energies, 9 runs (11 atoms, 384 k-points, spin-polarised): from 57 s (bands at 213 k-points) to 93 s (bands at 502 k-points) on 16 vCPUs (AMD EPYC), summing to 11 min.", "BoltzTraP2, band interpolation and Boltzmann transport, 4 runs (11 atoms, 16 bands): from 4 s (69 irreducible k-points) to 14 s (1,504 irreducible k-points) on 4 vCPUs (AMD EPYC), summing to 29 s.", "Together these used 3.0 vCPU-hours."]}}